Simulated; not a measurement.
{"formula": "Na2Si2O5", "space_group": "P2_1/c", "property": "spin–orbit splittings at the band edges", "method": {"name": "r²SCAN with spin–orbit coupling", "program": "dft", "known_error": "In our tests on 11 semiconductors with no atom heavier than tellurium, r²SCAN's split-off energies were typically 5% under the measured ones (in Carrier and Wei, arXiv:cond-mat/0403409), while its gaps are usually too narrow, and its spin splittings have had only one test against measurement (Sakano et al., arXiv:1205.3005)."}, "notes": ["The bands, and so the gap, were made self-consistent with spin–orbit coupling, with no atom moved.", "The crystal has an inversion, which with time reversal keeps every level twofold, so no band's spins are split.", "Coordinates of k are in the reciprocal axes of the conventional cell.", "The remaining notes are on the crystal's structure and ground state.", "A real form can lie above another if it is made at high pressure or temperature. DFT can also misrank two forms, as r²SCAN puts rutile above anatase, and hcp Co above bcc.", "The gap in r²SCAN is typically 20 to 30% too narrow, by our tests."], "caution": "The crystal's structure or ground state is in some doubt; see the notes after the results.", "values": {"r²SCAN_gap_without_the_coupling_eV": 5.21, "r²SCAN_gap_with_the_coupling_eV": 5.21, "valence_top_at": "near k = (0.42, 0, −0.58)", "conduction_bottom_at": "Γ", "valence_spin_splitting_meV": 0, "valence_spin_splitting_coefficient_α_eV_Å": 0, "conduction_spin_splitting_meV": 0, "conduction_spin_splitting_coefficient_α_eV_Å": 0}, "structure": {"cell": {"a": 4.825, "b": 11.996, "c": 9.633, "beta": 119.45}, "sites": [["Na", "4e", 0.1114, 0.0039, 0.37], ["Na", "4e", 0.3884, 0.5366, 0.6198], ["Si", "4e", 0.1395, 0.1965, 0.9488], ["Si", "4e", 0.4834, 0.679, 0.1764], ["O", "4e", 0.1364, 0.0739, 0.886], ["O", "4e", 0.2127, 0.727, 0.5734], ["O", "4e", 0.2211, 0.2035, 0.3586], ["O", "4e", 0.3748, 0.5531, 0.1345], ["O", "4e", 0.3945, 0.2088, 0.1377]], "relaxed_in": "r²SCAN", "starting_structure": "a measured one from the Crystallography Open Database"}, "ground_state": {"method": "r²SCAN", "program": "dft", "energy_above_hull_meV_per_atom": 6, "magnetic_order": "none"}, "notes_on_the_results": {"notes": ["Without the coupling, neither edge is a threefold level that lies clear of the other bands, so no split-off energy is given.", "The remaining notes are on the crystal's structure and ground state.", "The crystal lies 6 meV per atom above another structure of this formula, a measured one (COD 9011085) in space group P2_1/c too but with its atoms arranged differently."]}, "run_times": {"this_property": ["r²SCAN+SOC single point with band energies (36 atoms, 24 k-points, with a search for the band edges over many further k-points): 21 s on 16 vCPUs (AMD EPYC)."]}}